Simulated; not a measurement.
{"formula": "Mg6NiPt5", "space_group": "Cmmm", "property": "relaxed structure and formation energy", "method": {"name": "r²SCAN", "program": "our DFT code", "known_error": "On alloys and other crystals with few anions or none in our tests, it missed measured formation enthalpies by 0.05 eV per atom and volumes by 1.5% on average. Its competing phases and elements may have used any of our builds. Put on one zero, their energies agreed within 0.13 meV per atom in nine of ten, but about one magnetic run in fifty ended in another state."}, "notes": ["A learned potential took the relaxation's first steps, and DFT finished it. No distortion of lower symmetry was looked for, except any that an order of spins or orbitals brings, so the crystal may be unstable against one.", "The values with spin–orbit coupling rest on a further run, with no atom moved. All the others leave it out. In our tests on six compounds, our DFT code and VASP differed by 0.01 eV per atom on average in the coupling's effect on the formation energy.", "The hull is built from a list of measured and predicted phases of these elements, in the same method. Most of those were relaxed by a learned potential and then loosely by DFT, which in a few left the potential's cell as it was.", "In our tests the cohesive energies of 22 transition metals missed by 0.4 eV per atom on average, and a compound carries its elements' errors in proportion.", "The states at the Fermi level are averaged over about 0.1 eV.", "A label such as Mg1 counts that element's sites, in the structure's order.", "The formation energy is relative to hcp Mg, ferromagnetic fcc Ni and fcc Pt.", "Our list of phases has no other structure of this formula, so none was compared."], "values": {"formation_energy_eV_per_atom": -0.781, "energy_above_hull_meV_per_atom": 18, "cohesive_energy_eV_per_atom": 4.39, "band_gap_eV": 0.0, "states_at_fermi_level_per_eV_per_atom": 0.21, "unenhanced_sommerfeld_coefficient_mJ_per_K2_per_mol_of_atoms": 0.51, "density_g_per_cm3": 10.74, "volume_Å3_per_atom": 15.2, "magnetic_order": "none", "formation_energy_with_spin_orbit_eV_per_atom": -0.749, "band_gap_with_spin_orbit_eV": 0.0, "states_at_fermi_level_with_spin_orbit_per_eV_per_atom": 0.22, "dimensions_of_bonding": 3, "is_polar": false, "nearest_neighbours_Å": {"Mg–Pt": 2.67, "Mg–Ni": 2.7}, "neighbours": {"Mg1": "6 Pt (2 at 2.67, 2 at 2.72 and 2 at 2.73 Å), 2 Ni at 2.71 Å and 4 Mg at 2.96 Å [cuboctahedron]", "Mg2": "1 Ni at 2.70 Å, 7 Pt at 2.70 to 2.75 Å and 4 Mg (2 at 2.96 and 2 at 2.98 Å)", "Ni": "8 Mg (4 at 2.70 and 4 at 2.71 Å) and 4 Pt at 2.93 Å [cuboctahedron]", "Pt1": "8 Mg at 2.72 Å and 4 Pt at 2.97 Å [cuboctahedron]", "Pt2": "8 Mg (2 at 2.67, 4 at 2.70 and 2 at 2.75 Å), 2 Ni at 2.93 Å and 2 Pt at 3.03 Å", "Pt3": "8 Mg at 2.73 Å and 4 Pt (2 at 2.95 and 2 at 2.97 Å) [cuboctahedron]"}, "lowest_mixture_of_other_formulas": [{"formula": "MgPt", "space_group": "P4/mmm", "share_of_atoms": 0.667, "formation_energy_eV_per_atom": -0.912, "structure_is_by_analogy": true}, {"formula": "Mg3Pt2", "space_group": "C2/c", "share_of_atoms": 0.208, "formation_energy_eV_per_atom": -0.82, "structure_is_from": "our own calculations"}, {"formula": "MgNi2", "space_group": "P6_3/mmc", "share_of_atoms": 0.125, "formation_energy_eV_per_atom": -0.167, "structure_is_from": "the Materials Project"}], "energy_above_that_mixture_meV_per_atom": 18}, "structure": {"cell": {"a": 4.192, "b": 12.586, "c": 6.912}, "sites": [["Mg", "4k", 0, 0, 0.2485], ["Mg", "8n", 0, 0.334, 0.2473], ["Ni", "2b", 0.5, 0, 0], ["Pt", "2c", 0.5, 0, 0.5], ["Pt", "4i", 0, 0.1629, 0], ["Pt", "4j", 0, 0.1673, 0.5]], "relaxed_in": "r²SCAN", "before_relaxation": {"source": "a calculated one from the Alexandria database", "space_group": "Cmmm", "cell": {"a": 4.235, "b": 12.697, "c": 6.987}, "sites": [["Mg", "4k", 0, 0, 0.2487], ["Mg", "8n", 0, 0.3339, 0.2474], ["Ni", "2b", 0.5, 0, 0], ["Pt", "2c", 0.5, 0, 0.5], ["Pt", "4i", 0, 0.1629, 0], ["Pt", "4j", 0, 0.1671, 0.5]]}}, "notes_on_the_results": {"notes": ["The relaxed crystal is itself among the listed phases, one from Alexandria.", "No lower state came from starting with parallel or opposed spins."]}, "run_times": {"relaxation_and_ground_state": ["The learned potential PET-OMat, first guess at the structure, which DFT may not use (12 atoms): 8 s on 4 vCPUs (AMD EPYC).", "Our DFT code, r²SCAN single point, 6 runs (12 atoms): from 13 s (192 k-points, light settings) to 37 s (480 k-points) on 4 vCPUs (AMD EPYC), summing to 2.5 min.", "Our DFT code, r²SCAN single point, 4 runs (24 atoms, 96 k-points, spin-polarised, light settings): 18 to 27 s each on 16 vCPUs (AMD EPYC), summing to 86 s.", "Our DFT code, r²SCAN relaxation (12 atoms, 216 k-points, 6 steps): 8 s on 16 vCPUs (AMD EPYC).", "Our DFT code, r²SCAN single point with band energies (12 atoms, 240 k-points, bands at 208 k-points): 14 s on 16 vCPUs (AMD EPYC).", "Our DFT code, r²SCAN single point with density of states (12 atoms, 144 k-points, 1,152-point k-mesh for the density of states): 11 s on 16 vCPUs (AMD EPYC).", "Our DFT code, r²SCAN+SOC single point with density of states (12 atoms, 144 k-points, 1,152-point k-mesh for the density of states): 38 s on 16 vCPUs (AMD EPYC).", "Together these used 53 vCPU-minutes."]}}